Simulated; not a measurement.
{"formula": "P2Se5", "space_group": "P2_1/c", "property": "relaxed structure and ground state", "method": {"name": "PBE", "program": "dft", "in_general": "The crystal is relaxed with density functional theory in a plane-wave PAW code, using PBE, a GGA functional, with spin. DFT starts from a learned potential's guess (PET-MAD or PET-OMat) where that lies near the starting structure, and from the starting structure too where the guess goes far. A few collinear magnetic orders are tried wherever a moment survives, and the relaxation keeps the starting symmetry unless such an order lowers it. All this is at 0 K, for perfectly ordered crystals, without zero-point energy, spin–orbit coupling, a Hubbard U or long-range dispersion forces."}, "caution": "Some of these results are doubtful; see the notes after them.", "values": {"volume_Å3_per_atom": 32.74, "density_g_per_cm3": 3.31, "formation_energy_eV_per_atom": -0.025, "band_gap_eV": 1.34, "least_direct_gap_eV": 1.39, "magnetic_order": "none"}, "structure": {"cell": {"a": 7.21, "b": 22.382, "c": 6.251, "beta": 114.67}, "sites": [["P", "4e", 0.2122, 0.0508, 0.2935], ["P", "4e", 0.2184, 0.1645, 0.6533], ["Se", "4e", 0.0615, 0.6853, 0.1813], ["Se", "4e", 0.0697, 0.6026, 0.4371], ["Se", "4e", 0.2182, 0.0628, 0.658], ["Se", "4e", 0.5063, 0.6847, 0.9202], ["Se", "4e", 0.5084, 0.6025, 0.1759]], "relaxed_in": "PBE", "starting_structure": "a measured one from the Crystallography Open Database", "before_relaxation": {"space_group": "P2_1/c", "cell": {"a": 6.944, "b": 20.42, "c": 5.836, "beta": 114.15}, "sites": [["P", "4e", 0.2165, 0.0462, 0.2966], ["P", "4e", 0.2263, 0.1668, 0.6957], ["Se", "4e", 0.0584, 0.6918, 0.1571], ["Se", "4e", 0.0705, 0.6048, 0.4359], ["Se", "4e", 0.2267, 0.0569, 0.6822], ["Se", "4e", 0.495, 0.6908, 0.8925], ["Se", "4e", 0.4959, 0.6034, 0.1653]]}}, "measured": ["Measured at 295 K: a = 6.944 Å, b = 20.420 Å, c = 5.836 Å and β = 114.15° (Blachnik et al., Acta Crystallographica C, 1994; COD 2009739). The relaxed volume is 21.4% larger. In the measured cell, the relaxed fractional coordinates put every atom within 0.24 Å of its measured place."], "notes_on_the_results": {"notes": ["Relaxed P₂Se₅: space group P2_1/c, 28 atoms in the primitive cell, 32.74 Å³ per atom, 3.31 g/cm³", "Neighbours: P1 and P2 have 3 Se at 2.26 to 2.28 Å. Se1, Se2, Se4 and Se5 have 1 P at 2.26 to 2.27 Å and 1 Se at 2.43 Å (P–Se–Se 102 to 103°). Se3 has 2 P at 2.28 Å (96° apart).", "The strongest bonds, judged by their lengths, form separate P₂Se₅ groups, and the shortest contact between those is Se–Se at 3.73 Å.", "Formation energy: −0.025 eV per atom, from black P (space group Cmce; measured enthalpies usually start from red P or else from white P, which lies higher) and trigonal Se (space group P3_121).", "Magnetism: no moments survive from a start with parallel spins.", "Band gap (PBE): 1.34 eV, indirect, from a point near k = (0.19, 0.11, −0.42) to a point near k = (0.34, 0, −0.03). The least direct gap is 1.39 eV, at a point near k = (0.09, 0, −0.44). Here k is in the reciprocal axes of the conventional cell."], "on_the_method": {"caveats": ["Its layers, chains or molecules are all but unbound in this functional, so its volume probably depends on where the relaxation stopped."]}}, "run_times": {"this_calculation": ["PBE single point (28 atoms, 12 k-points, spin-polarised): 26 s on 4 vCPUs (AMD EPYC).", "PBE relaxation, 3 runs (28 atoms): from 18 s (12 k-points, 7 steps) to 48 s (12 k-points, 13 steps) on 16 vCPUs, summing to 95 s.", "PBE single point with band energies, 3 runs (28 atoms, 12 k-points): from 12 s (bands at 26 k-points) to 49 s (bands at 69 k-points) on 16 vCPUs, summing to 95 s.", "Together these used 52 vCPU-minutes."]}}